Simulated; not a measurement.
{"formula": "Fe3Rh4In", "space_group": "P4/mmm", "property": "magnetic ground state among collinear orders", "method": {"name": "r²SCAN", "program": "dft", "known_error": "On metals of V to Ni other than oxides and halides in our tests, it told rightly whether a magnet has a net moment or is an antiferromagnet in 82 of 96, made strong magnets' net moments 14% too large on average, and gave moments to 13 of 22 that have no magnetic order. Its competing phases and elements may have used any of our builds. Put on one zero, their energies agreed within 0.13 meV per atom in nine of ten, but about one magnetic run in fifty ended in another state."}, "notes": ["The moments are spins alone, and a site's is that within a sphere whose radius is about 0.4 of its atom's shortest bond.", "A label such as Fe1 counts that element's sites, in the structure's order.", "Moments that are too large can reverse the polarisation's sign, as they do in iron.", "r²SCAN puts the magnetic metals Cr, Fe and Co too low in energy beside many of their compounds, so one that has been made can seem unstable, most of all where that element is among its competing phases.", "In our tests r²SCAN made most magnetic metals' net moments too large, a few by over half. A weak moment can be several times too large, and even a large one may not be real."], "caution": "Some of these results are doubtful; see the notes after them.", "values": {"magnetic_order": "ferromagnetic", "kind_of_order_is_decided_in_this_method": true, "net_moment_μB_per_formula_unit": 13.45, "magnetisation_T": 1.38, "site_moments_μB": {"Fe1": 3.43, "Fe2": 3.42, "Fe3": 3.47, "Rh": 0.87}, "spin_polarisation_at_fermi_level_percent": -63, "list_of_orders": [{"order": "parallel spins", "energy_meV_per_magnetic_atom": 0}, {"order": "spins opposed in none of the Fe1–Fe3 pairs at 3.05 Å, half of the Fe1–Fe2 pairs at 3.06 Å and none of the Fe1–Fe1 pairs at 4.31 Å", "energy_meV_per_magnetic_atom": 43}, {"order": "spins opposed in none of the Fe1–Fe3 pairs at 3.05 Å, all of the Fe1–Fe2 pairs at 3.06 Å and none of the Fe1–Fe1 pairs at 4.31 Å", "energy_meV_per_magnetic_atom": 49}, {"order": "spins opposed in all of the Fe1–Fe3 pairs at 3.05 Å, all of the Fe1–Fe2 pairs at 3.06 Å and none of the Fe1–Fe1 pairs at 4.31 Å", "energy_meV_per_magnetic_atom": 60}]}, "structure": {"cell": {"a": 4.309, "c": 6.122}, "sites": [["Fe", "1a", 0, 0, 0], ["Fe", "1b", 0, 0, 0.5], ["Fe", "1c", 0.5, 0.5, 0], ["Rh", "4i", 0, 0.5, 0.2354], ["In", "1d", 0.5, 0.5, 0.5]], "relaxed_in": "r²SCAN", "starting_structure": "a calculated one from the Alexandria database"}, "ground_state": {"method": "r²SCAN", "program": "dft", "energy_above_hull_meV_per_atom": 18}, "notes_on_the_results": {"notes": ["By their coarse meshes of k-points, the list's energies can be several meV off.", "The polarisation is averaged over about 0.1 eV, and is negative since it favours the minority spin.", "This is the lowest state found from 14 collinear starts. The list's distances and energies, per Fe, are from rougher runs with fewer k-points, on the structure relaxed from parallel spins. With the two compared states relaxed and with the full k-points, the best other state lies 45 meV per Fe higher. The list leaves out further states, from +110 up.", "The ground state leaves out spin–orbit coupling, which is strong on Rh, and can change or remove the moments, and with them the order and any gap."]}}